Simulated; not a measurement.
{"material": "amorphous Sc₀.₈B₀.₂O₁.₅ on 4H-SiC", "family": "amorphous insulators on GaN and silicon carbide", "design": {"channel": "4H-SiC", "host": "Sc", "guest": "B", "share": 0.2, "nitrogen": 0}, "what": "one cell of amorphous Sc₀.₈B₀.₂O₁.₅", "formula": "Sc35B9O66", "method": "Quenched from the melt with the learned potential PET-MAD, which also gave the vibrations, and relaxed with its cell in r²SCAN (our DFT code). The gap with vibrations is from one snapshot, so its difference from the gap at rest is noisy. A gap is at Γ. It passes over one filled level for every 20 anions, and up to as many empty ones that are spread over fewer than ten atoms. The number of empty levels that are passed over is 1 in r²SCAN, 0 in HSE06, and in dielectric-dependent PBE0 0 at rest and 0 in the snapshot. So those four gaps may not all end on the same level. With no empty level passed over in each, and the same filled ones, the gaps would be 4.41, 5.71, 6.59 and 6.15 eV. Our DFT code is version 0.2.0, and VASP is version 6.6.1, in our patched build r10. PET-MAD gives forces in two ways, as the gradient of its energy and by a quicker direct prediction, which needn't agree with it. This cell was quenched with the gradient, and the glasses in the method's own check against measurements with the direct forces. The optical permittivity is from r²SCAN in VASP.", "check_against_measurements": {"summary": "Barriers for holes were compared with 18 photoemission values from three groups, mostly of simple oxides on GaN. A change of insulator within one group's values was 0.63 eV off, against 1.03 eV for predicting no change, but among the metal oxides alone it was hardly better than predicting no change. Barriers for electrons failed the same check (1.6 eV off, no better than no change), and oxynitrides, the interface's own dipole and the other properties are unchecked.", "properties": {"barrier for holes": {"bar": "missed, with an error in a change of 0.63 eV, where 0.5 was allowed and predicting no change gives 1.03", "least_change_taken_as_resolved": "0.65 eV"}}, "failed": {"barrier for electrons": "an error in a change of 1.63 eV, against a bar of 0.50 and 1.60 for predicting no change"}}, "known_limit": "Against 12 measured cases on GaN and SiC, ten of this method's conduction edges were within about 0.8 eV, as often high as low. MgO's was about 3 eV too low, and that of an oxide of Al and Ti 1.5 eV too high. So a change in the barrier for electrons between insulators was no better than predicting none.", "caveats": ["By our own rule, a cell is partly crystallised if its cations' strongest Bragg peak is over half a perfect crystal's. Glassy ones have 0.15 to 0.4 of it, and some lie between.", "The hybrid's gaps of these glasses can miss those of real films by about 2 eV either way. Silica's is 9.9 eV against a measured 8.9 (Afanas'ev and Stesmans, 2000), and MgO's barriers on GaN are 2.3 eV for holes and 0.1 for electrons, against a measured 1.2 and 2.8 (Supardan and colleagues, 2019)."], "quench_ps": 14.4, "partly_crystallised": false, "density_g_cm3": 3.406, "optical_permittivity_zz": 3.831, "gap_ev": {"r2scan": 4.431, "hse06": 5.709, "dielectric_dependent_pbe0": 6.595, "dielectric_dependent_pbe0_with_vibrations": 6.151}, "cations": {"B": {"anions_around": 3.222, "median_bond_angstrom": 1.389}, "Sc": {"anions_around": 6.0, "median_bond_angstrom": 2.119}}, "largest_force_left_ev_angstrom": 0.053, "structure_from_learned_potential": {"lattice_angstrom": [[11.032, 0.0, 0.0], [0.0, 11.032, 0.0], [0.0, 0.0, 11.032]], "sites_fractional": [["O", 0.9546, 0.5741, 0.775], ["B", 0.0404, 0.8038, 0.3255], ["O", 0.7203, 0.2098, 0.7595], ["O", 0.6928, 0.2081, 0.1134], ["Sc", 0.0789, 0.1809, 0.9572], ["O", 0.2397, 0.528, 0.0142], ["B", 0.9644, 0.6539, 0.6777], ["O", 0.8093, 0.9816, 0.6982], ["O", 0.6352, 0.6818, 0.7997], ["Sc", 0.4434, 0.5219, 0.1336], ["O", 0.1805, 0.6646, 0.7972], ["Sc", 0.6481, 0.3124, 0.615], ["O", 0.2594, 0.3797, 0.7332], ["Sc", 0.9326, 0.3923, 0.8001], ["O", 0.3637, 0.7787, 0.3543], ["O", 0.4167, 0.1133, 0.0951], ["O", 0.9658, 0.7756, 0.7099], ["Sc", 0.509, 0.237, 0.1798], ["B", 0.1811, 0.907, 0.0534], ["O", 0.6073, 0.839, 0.3068], ["O", 0.7692, 0.7498, 0.5935], ["B", 0.5438, 0.4211, 0.3925], ["Sc", 0.7622, 0.8109, 0.7749], ["O", 0.73, 0.468, 0.6832], ["Sc", 0.9021, 0.8958, 0.559], ["O", 0.5927, 0.8839, 0.6836], ["O", 0.2977, 0.9863, 0.3648], ["O", 0.7883, 0.5386, 0.0948], ["Sc", 0.172, 0.6185, 0.1561], ["Sc", 0.0222, 0.7118, 0.8894], ["O", 0.6984, 0.0099, 0.9275], ["O", 0.149, 0.7984, 0.0063], ["Sc", 0.6197, 0.0575, 0.7238], ["O", 0.5265, 0.1631, 0.5943], ["O", 0.2048, 0.5173, 0.5219], ["Sc", 0.9617, 0.0299, 0.1838], ["O", 0.761, 0.9471, 0.4502], ["Sc", 0.8963, 0.2892, 0.396], ["O", 0.4107, 0.3572, 0.0694], ["Sc", 0.9609, 0.4397, 0.0849], ["O", 0.8377, 0.3425, 0.2162], ["Sc", 0.4294, 0.9974, 0.9589], ["Sc", 0.4239, 0.121, 0.4472], ["O", 0.2403, 0.1895, 0.8763], ["O", 0.9351, 0.1832, 0.8455], ["O", 0.563, 0.6511, 0.2139], ["O", 0.5663, 0.9072, 0.0618], ["Sc", 0.6945, 0.0091, 0.2965], ["Sc", 0.1371, 0.0436, 0.4545], ["O", 0.179, 0.2561, 0.1115], ["O", 0.4151, 0.5904, 0.8273], ["O", 0.6279, 0.6555, 0.4249], ["O", 0.9988, 0.3179, 0.6535], ["Sc", 0.7668, 0.572, 0.5384], ["Sc", 0.7732, 0.1853, 0.9364], ["O", 0.9076, 0.1819, 0.0797], ["O", 0.4738, 0.0989, 0.8218], ["O", 0.0936, 0.6913, 0.321], ["O", 0.9617, 0.613, 0.562], ["O", 0.8016, 0.389, 0.9455], ["O", 0.0532, 0.3724, 0.9389], ["O", 0.5583, 0.1196, 0.3223], ["Sc", 0.6281, 0.8319, 0.5027], ["Sc", 0.2109, 0.3523, 0.2671], ["O", 0.3599, 0.6887, 0.1057], ["O", 0.0049, 0.0547, 0.5694], ["Sc", 0.3809, 0.2255, 0.7262], ["Sc", 0.4593, 0.8081, 0.1871], ["Sc", 0.0472, 0.5341, 0.4146], ["O", 0.3399, 0.2236, 0.303], ["O", 0.0012, 0.6227, 0.057], ["O", 0.0461, 0.8733, 0.428], ["O", 0.09, 0.0953, 0.2917], ["O", 0.5074, 0.3595, 0.7335], ["O", 0.6081, 0.4828, 0.9912], ["B", 0.7279, 0.4703, 0.0088], ["Sc", 0.2595, 0.0973, 0.1879], ["Sc", 0.2634, 0.3573, 0.9617], ["Sc", 0.5825, 0.5057, 0.8102], ["O", 0.8557, 0.7804, 0.9369], ["O", 0.105, 0.009, 0.0533], ["O", 0.2935, 0.9236, 0.1049], ["Sc", 0.4794, 0.7551, 0.7408], ["O", 0.4413, 0.4361, 0.4549], ["O", 0.8688, 0.4808, 0.4008], ["O", 0.7991, 0.2312, 0.5292], ["O", 0.301, 0.5183, 0.2654], ["O", 0.9807, 0.8452, 0.2225], ["Sc", 0.8588, 0.7352, 0.113], ["B", 0.6818, 0.9513, 0.037], ["B", 0.3711, 0.8906, 0.4068], ["Sc", 0.7334, 0.4978, 0.2729], ["O", 0.6556, 0.4137, 0.4469], ["O", 0.8332, 0.1383, 0.2775], ["O", 0.3868, 0.8429, 0.8682], ["O", 0.3965, 0.6686, 0.5977], ["O", 0.266, 0.1727, 0.5605], ["O", 0.7704, 0.6876, 0.2688], ["Sc", 0.2816, 0.5581, 0.697], ["B", 0.8108, 0.2201, 0.1712], ["O", 0.5529, 0.414, 0.2644], ["O", 0.0822, 0.3346, 0.4121], ["B", 0.6446, 0.71, 0.3018], ["Sc", 0.1625, 0.3283, 0.5838], ["Sc", 0.301, 0.6932, 0.9307], ["Sc", 0.8886, 0.1512, 0.6687], ["O", 0.4546, 0.9278, 0.4889], ["Sc", 0.3565, 0.5967, 0.4351], ["O", 0.7729, 0.9403, 0.125], ["O", 0.0717, 0.473, 0.2246]]}, "structure_after_r2scan": {"lattice_angstrom": [[11.008, 0.232, -0.097], [0.232, 10.909, 0.095], [-0.097, 0.095, 11.076]], "sites_fractional": [["O", 0.9551, 0.5727, 0.7739], ["B", 0.0517, 0.7997, 0.3305], ["O", 0.7217, 0.2137, 0.7595], ["O", 0.6903, 0.2066, 0.1155], ["Sc", 0.0689, 0.1776, 0.9701], ["O", 0.2394, 0.5282, 0.0129], ["B", 0.9687, 0.6531, 0.6773], ["O", 0.81, 0.9808, 0.6936], ["O", 0.6335, 0.6809, 0.7885], ["Sc", 0.4427, 0.5178, 0.1293], ["O", 0.1814, 0.6598, 0.796], ["Sc", 0.6547, 0.3144, 0.608], ["O", 0.2604, 0.3701, 0.751], ["Sc", 0.9171, 0.3943, 0.7968], ["O", 0.3683, 0.7781, 0.3478], ["O", 0.42, 0.0984, 0.1058], ["O", 0.9708, 0.775, 0.709], ["Sc", 0.5068, 0.2318, 0.1799], ["B", 0.1715, 0.9034, 0.0567], ["O", 0.603, 0.8448, 0.3022], ["O", 0.7735, 0.7495, 0.5951], ["B", 0.5442, 0.4221, 0.3873], ["Sc", 0.7606, 0.8083, 0.772], ["O", 0.7431, 0.4627, 0.6838], ["Sc", 0.9077, 0.8943, 0.5589], ["O", 0.5934, 0.8888, 0.6824], ["O", 0.2991, 0.9881, 0.3629], ["O", 0.7861, 0.5426, 0.0926], ["Sc", 0.1711, 0.6199, 0.153], ["Sc", 0.0223, 0.7056, 0.89], ["O", 0.7026, 0.0116, 0.9227], ["O", 0.1444, 0.7944, 0.0075], ["Sc", 0.6253, 0.0584, 0.7338], ["O", 0.5332, 0.1665, 0.5934], ["O", 0.206, 0.507, 0.5278], ["Sc", 0.9607, 0.0254, 0.1938], ["O", 0.7686, 0.9414, 0.4419], ["Sc", 0.8977, 0.2866, 0.3943], ["O", 0.4079, 0.3509, 0.0649], ["Sc", 0.9601, 0.4388, 0.0878], ["O", 0.8335, 0.3435, 0.2162], ["Sc", 0.3839, 0.0262, 0.9426], ["Sc", 0.4273, 0.1186, 0.448], ["O", 0.2405, 0.1552, 0.9104], ["O", 0.9321, 0.1785, 0.8517], ["O", 0.5677, 0.649, 0.2162], ["O", 0.5701, 0.8993, 0.0485], ["Sc", 0.6954, 0.0076, 0.2893], ["Sc", 0.1402, 0.0424, 0.4583], ["O", 0.1731, 0.2594, 0.1197], ["O", 0.4194, 0.5984, 0.8264], ["O", 0.6378, 0.6612, 0.4246], ["O", 0.9989, 0.3138, 0.663], ["Sc", 0.7728, 0.5728, 0.5382], ["Sc", 0.7712, 0.1863, 0.9398], ["O", 0.905, 0.1821, 0.0845], ["O", 0.478, 0.1175, 0.8249], ["O", 0.1133, 0.6874, 0.332], ["O", 0.9664, 0.6126, 0.5621], ["O", 0.7905, 0.3925, 0.9434], ["O", 0.0468, 0.37, 0.9405], ["O", 0.5626, 0.121, 0.3293], ["Sc", 0.634, 0.8366, 0.5004], ["Sc", 0.2105, 0.3529, 0.2728], ["O", 0.3638, 0.6888, 0.0993], ["O", 0.0117, 0.0501, 0.5754], ["Sc", 0.3991, 0.2384, 0.7106], ["Sc", 0.4623, 0.8126, 0.1731], ["Sc", 0.0463, 0.5311, 0.4157], ["O", 0.3424, 0.2213, 0.3035], ["O", 0.9998, 0.6206, 0.0572], ["O", 0.0536, 0.8733, 0.4292], ["O", 0.0872, 0.0985, 0.2971], ["O", 0.5089, 0.3801, 0.7124], ["O", 0.6005, 0.4895, 0.9957], ["B", 0.7219, 0.4754, 0.0114], ["Sc", 0.2595, 0.0961, 0.1925], ["Sc", 0.2546, 0.3546, 0.9618], ["Sc", 0.589, 0.5084, 0.8089], ["O", 0.8538, 0.7774, 0.9326], ["O", 0.0887, 0.003, 0.0595], ["O", 0.2844, 0.9226, 0.1039], ["Sc", 0.4717, 0.765, 0.7327], ["O", 0.4434, 0.4431, 0.4495], ["O", 0.869, 0.4823, 0.3998], ["O", 0.8064, 0.2307, 0.5299], ["O", 0.2998, 0.5163, 0.2613], ["O", 0.9877, 0.8368, 0.226], ["Sc", 0.8567, 0.7392, 0.1114], ["B", 0.6802, 0.9481, 0.0294], ["B", 0.3742, 0.8876, 0.403], ["Sc", 0.728, 0.5041, 0.2714], ["O", 0.658, 0.416, 0.4418], ["O", 0.832, 0.1369, 0.2804], ["O", 0.3746, 0.8563, 0.8578], ["O", 0.3859, 0.6721, 0.5954], ["O", 0.2734, 0.1761, 0.5621], ["O", 0.7721, 0.6931, 0.2655], ["Sc", 0.2894, 0.5526, 0.7005], ["B", 0.8081, 0.2207, 0.1735], ["O", 0.5518, 0.4096, 0.2612], ["O", 0.0812, 0.332, 0.4192], ["B", 0.6461, 0.7151, 0.3002], ["Sc", 0.1591, 0.3268, 0.5928], ["Sc", 0.3024, 0.7013, 0.9258], ["Sc", 0.8931, 0.1469, 0.6743], ["O", 0.4544, 0.9218, 0.49], ["Sc", 0.3435, 0.6011, 0.4328], ["O", 0.7734, 0.9368, 0.121], ["O", 0.0682, 0.4757, 0.2285]]}, "run_times": ["r²SCAN and HSE06 on the channel's crystal in our DFT code (8 atoms): 8 s on 16 vCPUs (Intel Xeon).", "melt and quench of the insulator on the channel with PET-MAD, 10 runs (280 atoms): 692 to 1,556 s each on 16 vCPUs (AMD EPYC, Intel Xeon).", "r²SCAN relaxation of the stack in our DFT code, 10 runs (376 atoms): 175 to 470 s each on 16 vCPUs (Intel Xeon).", "melt, quench and vibrations of the glass with PET-MAD, on its energy's gradient, 6 runs (110 atoms): 3,380 to 3,686 s each on 4 vCPUs (AMD EPYC).", "r²SCAN relaxation of the glass in our DFT code, 6 runs (110 atoms): 105 to 406 s each on 16 vCPUs (AMD EPYC, Intel Xeon).", "levels of the glass in our DFT code, once with HSE06 and twice with dielectric-dependent PBE0, 6 runs (110 atoms): 232 to 527 s each on 16 vCPUs (AMD EPYC, Intel Xeon)."]}